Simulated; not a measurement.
{"formula": "C2H4K2N2O5", "space_group": "P2_1/c", "property": "point defect", "of": {"defect": "C vacancy", "site": ["C", "4e", 0.3493, 0.1236, 0.8556]}, "method": {"name": "r²SCAN+rVV10 supercell at one k-point, searched from several starting structures in PBEsol, corrected for its size, and set against HSE06's band edges", "program": "VASP 6.6.1, with our DFT code for the band edges and the permittivity, and pydefect 0.10.1 for the correction"}, "notes": ["Charges from +2 to −2 were calculated, in a supercell of 120 atoms whose images lie 8.5 Å apart. There, at one mean-value k-point, away from Γ, VASP relaxed 16 defect structures with PBEsol, and then, with r²SCAN+rVV10, the best at each charge that the defect held. A relaxation stops, often at its first step in the second functional, once it is predicted to gain under 4 meV more in the first or 8 meV in the second, and that gain is counted. One that runs out of steps may have up to 50 meV left. The size correction (after Kumagai and Oba) uses a static permittivity of 4.5 to 5.5 by axis. Of two sites it is on the one that is lowest at a charge of 0, by 3.69 eV in PBEsol. Its other charges were started only there, and on another site its levels may differ.", "Only the nearest neighbours are listed, so longer bonds may be left out.", "The remaining notes are on the crystal's structure and ground state.", "The gap in r²SCAN+rVV10 is typically 20 to 30% too narrow, by our tests."], "caution": "Some of these results are doubtful; see the notes after them.", "values": {"stable_charges": null, "transition_levels": null, "formation_energy_with_fermi_level_at_valence_band_top_eV": null, "formation_energy_with_fermi_level_in_mid_gap_eV": null}, "structure": {"cell": {"a": 7.73, "b": 13.367, "c": 7.045, "beta": 109.96}, "sites": [["K", "4e", 0.1192, 0.0286, 0.3225], ["K", "4e", 0.1868, 0.7376, 0.22], ["C", "4e", 0.1841, 0.1896, 0.7397], ["C", "4e", 0.3493, 0.1236, 0.8556], ["O", "4e", 0.0381, 0.1482, 0.6319], ["O", "4e", 0.1916, 0.595, 0.5137], ["O", "4e", 0.2086, 0.2176, 0.2639], ["O", "4e", 0.2665, 0.5366, 0.2054], ["O", "4e", 0.4444, 0.6596, 0.0305], ["N", "4e", 0.2594, 0.5067, 0.5222], ["N", "4e", 0.2959, 0.0199, 0.8635], ["H", "4e", 0.4089, 0.1508, 1.0101], ["H", "4e", 0.4176, 0.6055, 0.1094], ["H", "4e", 0.4524, 0.1261, 0.7814], ["H", "4e", 0.4279, 0.1806, 0.3941]], "relaxed_in": "r²SCAN+rVV10", "starting_structure": "a measured one from the Crystallography Open Database"}, "ground_state": {"method": "r²SCAN+rVV10", "program": "our DFT code", "energy_above_hull_meV_per_atom": 331, "magnetic_order": "none"}, "notes_on_the_results": {"notes": ["The band edges are HSE06's, by our DFT code, 4.5 eV apart. Aligned by the mean electrostatic potential, HSE06's valence-band top lies 0.56 eV below r²SCAN+rVV10's, and its conduction-band bottom 0.50 eV above r²SCAN+rVV10's, whose gap is 3.44 eV with the supercell's settings. Unless it is said below, a deep level stays put while those edges move, so its depth changes by that edge's shift.", "The defect's levels aren't settled, since at a charge of +2 a run didn't finish or didn't settle.", "The study goes on without counting those runs of the defect, so none of the numbers below is settled. As the Fermi level rises through the gap, the defect's charge goes from 0 to −2. (0/−2) lies 4.06 eV above the valence-band top and 0.44 eV below the conduction-band bottom. It takes more than one electron at once (negative U), and there the charge −1 lies 0.52 eV higher.", "At a charge of 0, one H atom nearby moves 1.3 Å, into the empty site, and then has 1 N at 1.02 Å, while one other H atom moves 1.3 Å, and 4 atoms have between them formed 1 H–N bond of 1.02 Å and 1 C–H bond of 1.12 Å. At a charge of −2, one H atom nearby moves 1.3 Å, and then has 1 C at 1.11 Å, while one other H atom moves 1.1 Å, and 5 atoms have between them formed 1 H–O bond of 1.09 Å and 2 C–H bonds of 1.12 Å.", "Formation energy, not settled: −0.08 eV with the Fermi level in mid-gap (−0.08 eV at the valence-band top and −0.96 eV at the conduction-band bottom), with a chemical potential, counted from the element at 0 K, of −0.25 eV for C, in equilibrium with solid K₂CO₃ from the Materials Project, solid KHCO₃ from the Materials Project, solid NH₄CH₂O₂N from the Materials Project and solid K₂C₃O₃N₃H. By these energies the crystal can't form from H₂, N₂ and O₂ at 1000 K and 1 bar (−0.71 eV for H, −1.03 eV for N and −1.10 eV for O), so, of the growths that its competing phases allow, the one that needs the least of those gases is taken, whether or not it is the best. Where the energy is below zero, the defect would form until it had moved the Fermi level. These energies put the crystal 329 meV per atom above its competing phases of other formulas, so it is taken as level with them, which narrows the chemical potentials' range or fixes them.", "At a charge of +2 at least one starting structure didn't settle, or rearranged the whole cell, and is left out."], "on_the_method": {"known_error": "This sort of defect wasn't checked systematically, but donors' levels deeper than 0.1 eV were 0.4 eV from measured ones on average, and anion vacancies' 0.6 eV; formation energies were 0.5 eV off for Schottky and Frenkel pairs, nearly all in halides, and a like calculation of neutral oxygen vacancies was 0.8 eV off."}}, "run_times": {"this_property": ["Our DFT code, r²SCAN single point, 2 runs (60 atoms): 10 s (20 k-points) and 21 s (60 k-points) on 16 vCPUs (AMD EPYC).", "Our DFT code, r²SCAN single point with band energies, 3 runs (60 atoms): from 14 s (32 k-points, bands at 4 k-points) to 28 s (20 k-points, bands at 81 k-points) on 16 vCPUs (AMD EPYC), summing to 67 s.", "Our DFT code, HSE06 single point with band energies (60 atoms, 10 k-points, bands at 2 k-points): 2.9 min on 32 vCPUs (AMD EPYC).", "Our DFT code, r²SCAN DFPT Γ-point phonons, permittivity and Born charges with their ground state (60 atoms, 20 k-points, further k-points of its own for the field's response): 3.7 min on 16 vCPUs (AMD EPYC).", "pydefect, finite-size charge corrections, 14 runs: 2 to 3 s each on 4 vCPUs (AMD EPYC), summing to 38 s.", "Its runs, timed or not, include those on the perfect crystal, and any on an element, but not those behind its hull of competing phases."]}}